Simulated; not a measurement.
{"formula": "Ni8Sb", "space_group": "I4/mmm", "property": "plasma frequency and Fermi velocity", "method": {"name": "r²SCAN", "program": "The DFT code and BoltzTraP2 26.3.1", "known_error": "In our tests on 28 metals, its plasma frequencies missed the measured ones by 13% in the median and were mostly too high, most of all in the magnets Fe and FeSn, at 1.7 and 2.6 times the measured."}, "notes": ["BoltzTraP2 interpolated the bands from 1170 irreducible k-points. The sums over the Fermi surface are at 300 K, without spin–orbit coupling. The plasma frequency is Drude's, unscreened. All electrons are taken to have one mean free path λ, which isn't calculated. Correlations that make electrons heavier are left out.", "These are the figures of the magnetic order that is given, and can change much with that order.", "The remaining notes are on the crystal's structure and ground state.", "r²SCAN can give a metal moments that are too large, or that the real one lacks, and can choose the wrong order."], "structure": {"cell": {"a": 7.548, "c": 3.608}, "sites": [["Ni", "8h", 0.3278, 0.3278, 0], ["Ni", "8i", 0.3406, 0, 0], ["Sb", "2a", 0, 0, 0]], "relaxed_in": "r²SCAN", "starting_structure": "a calculated one from the Alexandria database"}, "values": {"plasma_frequency_eV": 4.58, "rms_fermi_velocity_1e5_m_per_s": 2.94, "resistivity_times_mean_free_path_1e-16_ohm_m2": 8.47, "lowest_plasma_frequency_eV": 4.53, "highest_plasma_frequency_eV": 4.68, "resistivity_times_mean_free_path_along_best_axis_1e-16_ohm_m2": 7.73, "resistivity_times_mean_free_path_along_worst_axis_1e-16_ohm_m2": 8.89, "spin_polarisation_of_current_percent": 34}, "ground_state": {"method": "r²SCAN", "program": "dft", "energy_above_hull_meV_per_atom": 56, "magnetic_order": "ferromagnetic"}, "notes_on_the_results": {"notes": ["The plasma frequency is 4.53 eV in the ab plane and 4.68 along c, with a root mean square of 4.58.", "The resistivity times λ is 8.89 × 10⁻¹⁶ Ω m² in the ab plane and 7.73 along c, with a harmonic mean of 8.47.", "The mean plasma frequency is 3.74 eV for the majority spin and 2.64 eV for the minority spin, which add in squares. In these sums the two spins have 0.20 and 0.86 states per eV and atom, with root-mean-square velocities of 5.54 and 1.88 × 10⁵ m/s. With one relaxation time, the current's spin polarisation is 34%, in favour of the majority spin."]}, "run_times": {"this_property": ["r²SCAN single point with band energies, 9 runs (9 atoms, 1,296 k-points, spin-polarised): from 18 s (bands at 78 k-points) to 29 s (bands at 390 k-points) on 16 vCPUs (AMD EPYC), summing to 3.4 min.", "BoltzTraP2, band interpolation and Boltzmann transport, 4 runs (9 atoms): from 12 s (17 bands, 457 irreducible k-points) to 31 s (18 bands, 1,170 irreducible k-points) on 4 vCPUs (AMD EPYC), summing to 71 s.", "Together these used 60 vCPU-minutes."]}}